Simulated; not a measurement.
{"step": "cyclo[CH(SiI)CHCHCHCH]* → cyclo[CH(Si)CHCHCHCH]* + I*", "face": "HfSi(210)", "about": "Part of a network of reactions for the thermal atomic layer deposition of HfSi on itself. The slab was cut from the crystal at rev-vdW-DF2's lattice (a = 6.878, b = 3.778, c = 5.234 Å), and is 6.0 Å thick, with its lowest 42% of atoms held and Si outermost. In rev-vdW-DF2 it had the lowest surface energy of 39 endings of 9 low-index faces that aren't polar, each in its smallest cell, at chemical potentials midway between those of the film's equilibria with its two neighbouring solids. In rev-vdW-DF2's tests of this slab with Cl, CO and an adatom, a finer k-mesh than the energies' moved an energy of adsorption by up to 0.004 eV (0.2%), a wider cell (where the site was the same) by 0.009 eV (0.5%), and more held layers by 0.07 eV (4.1%), where the percentages are of those energies' mean size.", "method": "Plane-wave PAW DFT in our DFT code. rev-vdW-DF2 made the structures and vibrations, from starts that learned potentials proposed, and r²SCAN+rVV10, optB88-vdW and RPBE are single points on those structures. optB88-vdW is close kin to rev-vdW-DF2, so their agreement shows little, and RPBE has no dispersion, so it binds large fragments too weakly. A star marks what is adsorbed. Each fragment is alone in its cell on a clean face, where a film that grows is crowded and rough. Energies are electronic, with no zero-point energy unless they say so. The slab is Hf24Si24, with its lowest 20 atoms held, in a cell of 1.07 nm² by 22.5 Å, with a dipole correction. Its k-mesh is 2×2 shifted for structures and 3×3 for energies, which are extrapolated from a Gaussian smearing of 0.2 eV. Each energy had a search for lower electronic states. rev-vdW-DF2's also tested for a magnet, and the other methods have spin only where it found one. Wavenumbers are with the slab held still, so by the reduced mass the stretch of a bond to one of its atoms is too low, by up to about half where that atom is much the lighter. Reactants and products are each at their lowest found, and apart, from runs that aren't among those timed here. Atoms count as bonded within 1.22 times the sum of their covalent radii plus 0.1 Å, and hollows of different stacking aren't told apart.", "search": "The learned potential PET-MAD began 18 scans and 40 guesses with the bonds half made, and refined the lowest, which it also tried at 24 other places. Another learned potential climbed from 32 copies of the lowest tops. DFT tried 3 of the lowest paths, and a lower one may exist. Moves between sites and conformers are taken to be faster than the step. One calculator jumped between all these structures, which is the likely cause of any warning on its trajectory's energy.", "known_errors": ["Against 15 barriers of small molecules on Ru, Rh, Ir and NiAl, derived from measurements (three are those of functionals that match molecular beams, one of them RPBE), the mean absolute error was 0.41 eV (46% of the mean size) in rev-vdW-DF2, 0.50 (55%) in r²SCAN+rVV10, 0.35 (39%) in optB88-vdW and 0.16 (18%) in RPBE. On average rev-vdW-DF2 put the 7 from the gas 0.56 eV (77%) too low, the 5 splittings on the surface 0.29 eV (31%) too low and the 3 recombinations 0.28 eV (22%) too high. In rev-vdW-DF2, 29 differences between them of over 0.2 eV (0.87 on average) were 58% off, and 86% had the right sign. So rev-vdW-DF2 missed our pass mark (0.2 eV and 25%, with differences under 50% off and 85% right in sign). RPBE met it. Trends between faces are barely tested. No measured case had a halogen, a precursor or a large ligand, or was on Mo or a silicide.", "A random 162 steps were searched again on PET-MAD alone, about three times as hard and from another seed. In rev-vdW-DF2 its top was over 0.1 eV lower (about 14% of a typical barrier) in 24, and that much higher in 11. Only 10 of the lower ones were converged saddles that lead to the products, and those were at most 0.5 eV lower.", "As a test of the program alone, VASP made r²SCAN+rVV10 single points on the same structures for 1099 steps of smaller fragments without spin. Its barriers differed from our DFT code's by a mean 0.004 eV (0.6% of their mean size), and by at most 0.03."], "outcome": "The top is a saddle that was converged on DFT's forces, with a negative curvature along its mode. DFT relaxations from its two sides gave the structures before and after it. Those could stop at 0.05 eV/Å, so either may be a shelf and no true minimum.", "top_above_the_reactants_eV": {"rev-vdW-DF2": 0.24, "r²SCAN+rVV10": 0.28, "optB88-vdW": 0.24, "RPBE": 0.26, "range": "0.04 eV, 16% of their mean size (0.04 eV without RPBE)"}, "reaction_energy_eV": {"rev-vdW-DF2": 0.23, "r²SCAN+rVV10": 0.27, "optB88-vdW": 0.26, "RPBE": 0.15, "range": "0.12 eV, 53% of their mean size (0.04 eV without RPBE)", "signs": "agree"}, "rates": {"about": "By transition-state theory, at kT/h over the highest in free energy of the top and the two sides, with no tunnelling, diffusion or count of equivalent paths. Where two fragments meet, a constant is per site, and is to be multiplied by both coverages. The adsorbate's atoms vibrate harmonically on a rigid slab, with imaginary modes and those under 50 cm⁻¹ raised to that, which understates the entropy of what is loosely bound.", "°C": [200, 300, 400], "forward": {"rev-vdW-DF2_zero_point_change_to_the_top_eV": -0.01, "rev-vdW-DF2_prefactor_over_the_top_at_300_°C_per_s": "2.7e+12", "log10_rate_constant_per_s": {"rev-vdW-DF2": [9.9, 10.4, 10.7], "r²SCAN+rVV10": [9.6, 10.1, 10.4], "optB88-vdW": [10.0, 10.4, 10.7], "RPBE": [9.8, 10.2, 10.6], "range": [0.4, 0.3, 0.3], "range_without_RPBE": [0.4, 0.3, 0.3]}}, "backward": {"rev-vdW-DF2_zero_point_change_to_the_top_eV": 0.0, "rev-vdW-DF2_prefactor_over_the_top_at_300_°C_per_s": "2.4e+12", "log10_rate_constant_per_s": {"rev-vdW-DF2": [12.3, 12.3, 12.3], "r²SCAN+rVV10": [12.3, 12.3, 12.3], "optB88-vdW": [12.7, 12.6, 12.6], "RPBE": [11.3, 11.5, 11.6], "range": [1.4, 1.1, 1.0], "range_without_RPBE": [0.4, 0.3, 0.3]}}}, "in_rev-vdW-DF2": {"apart": {"cyclo[CH(SiI)CHCHCHCH]*": "I to 1 Hf; Si to 2 Hf and 1 Si; C to 1 Hf (×2)", "I*": "I to 1 Hf", "cyclo[CH(Si)CHCHCHCH]*": "Si to 3 Hf and 1 Si; C to 1 Hf"}, "along_the_path": {"before": {"eV_against_the_top_on_the_structures_mesh": -0.24, "parting_I1–Si2_Å": 2.8, "bonded": "I to 1 Hf; Si to 2 Hf and 1 Si; C to 1 Hf (×2)"}, "top": {"eV_against_the_top_on_the_structures_mesh": 0.0, "parting_I1–Si2_Å": 3.81, "bonded": "I to 1 Hf; Si to 3 Hf and 1 Si; C to 1 Hf (×2)"}, "after": {"eV_against_the_top_on_the_structures_mesh": -0.05, "parting_I1–Si2_Å": 4.15, "bonded": "I to 2 Hf; Si to 3 Hf and 1 Si; C to 1 Hf (×2)"}}, "at_the_top": {"bonds_to_the_slab_Å": {"I1–Hf(s)": [2.9], "Si2–Si(s)": [2.3], "Si2–Hf(s)": [2.54, 3.17, 3.34], "C5–Hf(s)": [2.78], "C7–Hf(s)": [2.84]}, "own_bonds_Å": {"Si2–C3": 1.97, "C3–C5": 1.49, "C5–C7": 1.39, "C7–C9": 1.45, "C3–C11": 1.47, "C9–C11": 1.37}, "bader_charge_e": -0.84, "bader_charges_e": {"I1": -0.55, "Si2": 0.36, "C3": -0.54, "C5": -0.19, "C7": -0.12, "C9": -0.04, "C11": -0.04}, "work_function_eV": {"clean": 4.4, "with_it": 4.26}, "d_band_centre_of_the_bonded_atoms_when_clean_eV": 1.4, "largest_move_of_a_slab_atom_Å": 0.23, "wavenumbers_cm-1": "28i 42 51 71 77 106 136 146 206 238 275 427 557 661 709 743 786 805 838 886 898 934 985 1023 1058 1089 1208 1264 1362 1395 1496 3001 3093 3105 3111 3130", "structure_Å": "I1 0.00 0.00 2.30; Si2 -3.64 -0.70 1.42; C3 -4.66 -0.20 3.03; H4 -4.28 -0.83 3.84; C5 -6.01 -0.52 2.48; H6 -6.42 -1.53 2.43; C7 -6.72 0.66 2.36; H8 -7.78 0.74 2.10; C9 -5.89 1.76 2.81; H10 -6.18 2.81 2.79; C11 -4.69 1.26 3.24; H12 -3.85 1.84 3.61; Hf(s) -1.16 0.80 -0.24; Hf(s) -3.28 -1.76 -0.87; Hf(s) -6.28 -0.30 -0.28; Si(s) -3.95 0.99 -0.12"}}, "run_times": ["a search for a fragment's poses with the learned potential PET-MAD (60 atoms): 481 s on 16 vCPUs (AMD EPYC).", "a search for a step's saddles with the learned potential PET-MAD (60 atoms): 362 s on 16 vCPUs (AMD EPYC).", "rev-vdW-DF2 search for a saddle and its ends in our DFT code, with the learned potential PET-MAD choosing the steps, 2 runs (60 atoms): 78 to 1,840 s each on 16 vCPUs (Intel Xeon).", "rev-vdW-DF2 relaxation of a slab in our DFT code (48 atoms): 69 s on 16 vCPUs (Intel Xeon).", "rev-vdW-DF2 single point on a slab in our DFT code, with a search for lower electronic states, 3 runs (48 to 60 atoms): 25 to 356 s each on 16 vCPUs (Intel Xeon).", "r²SCAN+rVV10 single point on a slab in our DFT code, with a search for lower electronic states, 2 runs (48 to 60 atoms): 90 to 125 s each on 16 vCPUs (AMD EPYC).", "optB88-vdW single point on a slab in our DFT code, with a search for lower electronic states, 2 runs (48 to 60 atoms): 45 to 50 s each on 16 vCPUs (AMD EPYC).", "RPBE single point on a slab in our DFT code, with a search for lower electronic states, 2 runs (48 to 60 atoms): 24 to 47 s each on 16 vCPUs (AMD EPYC, Intel Xeon).", "searches for saddles and their ends with a learned potential, and not DFT (60 atoms): 32 s on one shared H100.", "rev-vdW-DF2 force constants of an adsorbate by finite differences in our DFT code, 2 runs (60 atoms): 474 to 568 s each on 16 vCPUs (AMD EPYC, Intel Xeon)."]}